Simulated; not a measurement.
{"formula": "La3Rh4Si4", "space_group": "I-43m", "property": "relaxed structure and formation energy", "method": {"name": "r²SCAN", "program": "dft", "known_error": "On alloys and other crystals with few anions or none in our tests, it missed measured formation enthalpies by 0.05 eV per atom and volumes by 1.5% on average. Its competing phases and elements may have used any of our builds. Put on one zero, their energies agreed within 0.13 meV per atom in nine of ten, but about one magnetic run in fifty ended in another state."}, "notes": ["A learned potential took the relaxation's first steps, and DFT finished it. No distortion of lower symmetry was looked for, except any that an order of spins or orbitals brings, so the crystal may be unstable against one.", "The hull is built from a list of measured and predicted phases of these elements, in the same method. Most of those were relaxed by a learned potential and then loosely by DFT, which in a few left the potential's cell as it was.", "In our tests the cohesive energies of 22 transition metals missed by 0.4 eV per atom on average, and a compound carries its elements' errors in proportion.", "The states at the Fermi level are averaged over about 0.1 eV.", "The formation energy is relative to double hcp La, fcc Rh and diamond Si."], "structure": {"cell": {"a": 7.556}, "sites": [["La", "6b", 0, 0.5, 0.5], ["Rh", "8c", 0.1378, 0.1378, 0.1378], ["Si", "8c", 0.3155, 0.3155, 0.3155]], "relaxed_in": "r²SCAN", "before_relaxation": {"source": "a guess, made by putting other elements into a known structure and scaling its cell", "space_group": "I-43m", "cell": {"a": 7.586}, "sites": [["La", "6b", 0, 0.5, 0.5], ["Rh", "8c", 0.1292, 0.1292, 0.1292], ["Si", "8c", 0.3116, 0.3116, 0.3116]]}}, "values": {"formation_energy_eV_per_atom": -0.991, "energy_above_hull_meV_per_atom": 97, "cohesive_energy_eV_per_atom": 5.74, "band_gap_eV": 0.0, "states_at_fermi_level_per_eV_per_atom": 0.89, "unenhanced_sommerfeld_coefficient_mJ_per_K2_per_mol_of_atoms": 2.11, "density_g_per_cm3": 7.24, "volume_Å3_per_atom": 19.61, "magnetic_order": "none", "dimensions_of_bonding": 3, "is_polar": false, "nearest_neighbours_Å": {"Rh–Si": 2.33, "La–Si": 3.09}, "neighbours": {"La": "8 Si (4 at 3.09 and 4 at 3.65 Å), 4 Rh at 3.11 Å and 4 La at 3.78 Å", "Rh": "4 Si (1 at 2.33 and 3 at 2.49 Å), 3 Rh at 2.95 Å and 3 La at 3.11 Å", "Si": "4 Rh (1 at 2.33 and 3 at 2.49 Å) and 6 La (3 at 3.09 and 3 at 3.65 Å)"}, "shortest_distances_of_other_pairs_Å": {"Si–Si": 3.94}, "lowest_mixture_of_other_formulas": [{"formula": "LaRhSi", "space_group": "P2_13", "share_of_atoms": 0.545, "formation_energy_eV_per_atom": -1.054, "structure_is_from": "the Materials Project"}, {"formula": "LaRh2Si2", "space_group": "I4/mmm", "share_of_atoms": 0.455, "formation_energy_eV_per_atom": -1.129, "structure_is_from": "the Materials Project"}], "energy_above_that_mixture_meV_per_atom": 97}, "notes_on_the_results": {"notes": ["Another structure of this formula, one built by analogy with a form of Ce₃Rh₄Si₄, in space group Immm, lies 85 meV per atom below the crystal. That structure has a formation energy of −1.076 eV per atom and 19.6 Å³ per atom, and is listed with 11 atoms in its primitive cell. On its own mesh of k-points, that structure's gap is zero in r²SCAN.", "No lower state came from starting with parallel or opposed spins."]}, "run_times": {"relaxation_and_ground_state": ["The learned potential PET-MAD, first guess at the structure, which DFT may not use (11 atoms): 14 s on 4 vCPUs (Intel Xeon).", "r²SCAN single point, 10 runs: from 11 s (11 atoms, 6×6×6 k-mesh, light settings) to 40 s (22 atoms, 108 k-points, spin-polarised, light settings) on 4 vCPUs (Intel Xeon), summing to 4.5 min.", "r²SCAN single point, 6 runs (spin-polarised, light settings): from 7 s (11 atoms, 6×6×6 k-mesh) to 11 s (22 atoms, 108 k-points) on 16 vCPUs (AMD EPYC), summing to 56 s.", "r²SCAN relaxation (11 atoms, 6×6×6 k-mesh, 4 steps): 25 s on 4 vCPUs (Intel Xeon).", "r²SCAN single point with band energies (11 atoms, 6×6×6 k-mesh, bands at 50 k-points): 33 s on 4 vCPUs (Intel Xeon).", "Together these used 38 vCPU-minutes."]}}